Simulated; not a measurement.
{"formula": "BaFeBP2O9", "space_group": "P-1", "property": "band gap and magnetic moments under pressure", "method": {"name": "r²SCAN+U (U = 2.5 eV on Fe), from cells of slightly less and more volume with the shape and atoms relaxed, at 0 K", "program": "dft", "known_error": "In our tests of r²SCAN on nine mostly stiff crystals without moments, the gap's dE/d ln V was on average 1.0 eV from the measured one and its dE/dP 7 meV per GPa, though a soft crystal's error per GPa can be many times that, and those tests say nothing of a magnet's slopes."}, "notes": ["The remaining notes are on the crystal's structure and ground state.", "In our tests on oxides, the gap in r²SCAN with a U missed measured ones by 0.5 eV on average, and was about as often too wide as too narrow.", "r²SCAN+U can choose the wrong magnetic order, or give one to a crystal that really has none."], "caution": "Some of these results are doubtful; see the notes after them.", "values": {"gap_slope_with_pressure_meV_per_GPa": 9.5, "gap_slope_with_log_volume_eV": -0.88, "least_direct_gap_slope_with_log_volume_eV": -0.96, "log_moment_slope_with_log_volume": 0.02, "hydrostatic_bulk_modulus_GPa": 91.9}, "structure": {"cell": {"a": 5.289, "b": 8.037, "c": 8.21, "alpha": 88.62, "beta": 87.95, "gamma": 79.77}, "sites": [["Ba", "2i", 0.2278, 0.1338, 0.3089], ["Fe", "2i", 0.2223, 0.2104, 0.8062], ["B", "2i", 0.3741, 0.5436, 0.7386], ["P", "2i", 0.2771, 0.8132, 0.9444], ["P", "2i", 0.2992, 0.705, 0.4261], ["O", "2i", 0.0051, 0.7847, 0.9908], ["O", "2i", 0.0489, 0.8115, 0.3669], ["O", "2i", 0.2127, 0.4369, 0.7937], ["O", "2i", 0.2375, 0.6637, 0.6074], ["O", "2i", 0.254, 0.9501, 0.8071], ["O", "2i", 0.3715, 0.5369, 0.3348], ["O", "2i", 0.4221, 0.8576, 0.0887], ["O", "2i", 0.4462, 0.6545, 0.865], ["O", "2i", 0.4853, 0.1896, 0.5855]], "relaxed_in": "r²SCAN+U (U = 2.5 eV on Fe)", "starting_structure": "a calculated one from the Alexandria database"}, "ground_state": {"method": "r²SCAN+U", "program": "dft", "energy_above_hull_meV_per_atom": 23, "band_gap_eV": 2.88, "magnetic_order": "antiferromagnetic"}, "notes_on_the_results": {"notes": ["With 2% less and more volume (steps of 0.02 in ln V), and the shape and atoms relaxed, in the same magnetic order, the pressure changes by +1.92 and −1.75 GPa, which is a bulk modulus of 91.9 GPa. Each 1% of volume changes a by 0.35%, b by 0.31% and c by 0.35%, and the angles too.", "The r²SCAN+U gap changes by +15 meV when squeezed and by −20 meV when stretched, so dE/d ln V is −0.88 eV and dE/dP is 9.5 meV per GPa.", "The least direct gap changes by +17 meV when squeezed and by −21 meV when stretched, so its dE/d ln V is −0.96 eV and its dE/dP is 10.4 meV per GPa.", "The integral of the spin density's size, which is 0.36 μB per atom, changes by −0.04% when squeezed and by +0.04% when stretched, so d ln m/d ln V is 0.02.", "A slope of under 1 eV in the volume is within the method's error, so even its sign is unsure."]}, "run_times": {"this_property": ["r²SCAN+U relaxation in a fixed cell, 11 runs (56 atoms, 60 k-points, spin-polarised): from 2.1 min (4 steps) to 3.8 min (6 steps) on 16 vCPUs (AMD EPYC), summing to 33 min.", "r²SCAN+U single point with band energies, 3 runs (56 atoms, 60 k-points, bands at 68 k-points, spin-polarised): 1.9 to 2.2 min each on 16 vCPUs (AMD EPYC), summing to 6.2 min.", "Together these used 10 vCPU-hours."]}}